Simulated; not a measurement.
{"formula": "NdTeO3Br", "space_group": "P4/nmm", "property": "infrared spectrum", "method": {"name": "r²SCAN+rVV10, from the harmonic vibrations at Γ and the Born charges, with the response to a field in r²SCAN", "program": "our DFT code", "known_error": "In our tests of r²SCAN on 200 measured infrared and Raman lines of 41 crystals, half of the frequencies were within 1.6% and nine in ten within 7%, soft ones worst, but no intensity was compared with a measurement; none of those tests used our PAW files with 4f in the core."}, "notes": ["Only a few kinds of bond are examined in naming a mode's motion, so it may also stretch others.", "The lines are at their harmonic, transverse frequencies, and a negative one is imaginary. Stability away from Γ wasn't calculated. Intensities are areas, averaged over directions and for a mole of the formula as it's written. A relative one has the largest as 100, and is null where symmetry forbids the line. Brackets give the direction of the field that is absorbed. Only the main shares of the kinetic energy are given.", "The values leave out spin–orbit coupling.", "The remaining notes are on the crystal's structure and ground state.", "Nd is calculated as trivalent, with its 4f electrons held in the core, so their moment and levels are left out. Its PAW file is pslibrary's, regenerated with an added f projector that was set by agreement with VASP.", "The ground state's values with spin–orbit coupling are our DFT code's without it, plus the changes that VASP finds in r²SCAN, since our DFT code can't add it with our PAW files that hold 4f electrons in the core."], "caution": "Some of these results are doubtful; see the notes after them.", "structure": {"origin_choice": 2, "cell": {"a": 3.881, "c": 26.481}, "sites": [["Nd", "2c", 0.25, 0.25, 0.0471], ["Nd", "2c", 0.25, 0.25, 0.709], ["Te", "2c", 0.25, 0.25, 0.2056], ["Te", "2c", 0.25, 0.25, 0.3867], ["Br", "2c", 0.25, 0.25, 0.5488], ["Br", "2c", 0.25, 0.25, 0.8916], ["O", "2a", 0.75, 0.25, 0], ["O", "2c", 0.25, 0.25, 0.2803], ["O", "4f", 0.75, 0.25, 0.2239], ["O", "4f", 0.75, 0.25, 0.3518]], "relaxed_in": "r²SCAN+rVV10", "starting_structure": "a calculated one from the Materials Project"}, "values": {"infrared_active_lines": 20, "strongest_line_cm-1": null, "as_calculated_for_the_unstable_structure": {"strongest_line_cm-1": 199, "its_intensity_km_per_mol": 2069, "total_intensity_km_per_mol": 7045, "highest_polar_longitudinal_frequency_cm-1": 679, "lines": [{"frequency_cm-1": -147, "symmetry": "Eu (⊥ c)", "relative_intensity": 98, "raman_active": false, "kinetic_energy": "Te 62%, Br 22%, O 16%", "motion": "stretches Te–O"}, {"frequency_cm-1": -140, "symmetry": "Eg", "relative_intensity": null, "raman_active": true, "kinetic_energy": "Te 67%, Br 17%, O 16%", "motion": "stretches Te–O"}, {"frequency_cm-1": 23, "symmetry": "Eg", "relative_intensity": null, "raman_active": true, "kinetic_energy": "Te 42%, Nd 30%, O 16%"}, {"frequency_cm-1": 27, "symmetry": "A1g", "relative_intensity": null, "raman_active": true, "kinetic_energy": "Te 47%, Nd 28%"}, {"frequency_cm-1": 28, "symmetry": "Eu (⊥ c)", "relative_intensity": 0, "raman_active": false, "kinetic_energy": "Nd 58%, Br 25%"}, {"frequency_cm-1": 32, "symmetry": "A2u (∥ c)", "relative_intensity": 0, "raman_active": false, "kinetic_energy": "Nd 56%, Br 23%"}, {"frequency_cm-1": 66, "symmetry": "Eu (⊥ c)", "relative_intensity": 3, "raman_active": false, "kinetic_energy": "Te 44%, Br 36%, O 17%"}, {"frequency_cm-1": 70, "symmetry": "Eg", "relative_intensity": null, "raman_active": true, "kinetic_energy": "Te 33%, Br 33%, Nd 18%"}, {"frequency_cm-1": 80, "symmetry": "Eu (⊥ c)", "relative_intensity": 6, "raman_active": false, "kinetic_energy": "Nd 67%, Br 15%"}, {"frequency_cm-1": 83, "symmetry": "Eg", "relative_intensity": null, "raman_active": true, "kinetic_energy": "Nd 46%, Br 42%"}, {"frequency_cm-1": 89, "symmetry": "Eg", "relative_intensity": null, "raman_active": true, "kinetic_energy": "Br 75%"}, {"frequency_cm-1": 97, "symmetry": "A2u (∥ c)", "relative_intensity": 0, "raman_active": false, "kinetic_energy": "Br 46%, Te 37%"}, {"frequency_cm-1": 103, "symmetry": "A1g", "relative_intensity": null, "raman_active": true, "kinetic_energy": "Br 46%, Te 42%"}, {"frequency_cm-1": 108, "symmetry": "Eu (⊥ c)", "relative_intensity": 1, "raman_active": false, "kinetic_energy": "Br 74%, Nd 23%"}, {"frequency_cm-1": 121, "symmetry": "A1g", "relative_intensity": null, "raman_active": true, "kinetic_energy": "Br 89%"}, {"frequency_cm-1": 130, "symmetry": "A2u (∥ c)", "relative_intensity": 4, "raman_active": false, "kinetic_energy": "Br 59%, Te 21%, Nd 17%"}, {"frequency_cm-1": 134, "symmetry": "Eg", "relative_intensity": null, "raman_active": true, "kinetic_energy": "Nd 86%"}, {"frequency_cm-1": 152, "symmetry": "A2u (∥ c)", "relative_intensity": 0, "raman_active": false, "kinetic_energy": "Br 50%, Te 36%"}, {"frequency_cm-1": 156, "symmetry": "A1g", "relative_intensity": null, "raman_active": true, "kinetic_energy": "Te 48%, Br 48%"}, {"frequency_cm-1": 198, "symmetry": "A2u (∥ c)", "relative_intensity": 0, "raman_active": false, "kinetic_energy": "Nd 60%, Te 38%"}, {"frequency_cm-1": 198, "symmetry": "A1g", "relative_intensity": null, "raman_active": true, "kinetic_energy": "Nd 60%, Te 38%"}, {"frequency_cm-1": 199, "symmetry": "Eu (⊥ c)", "relative_intensity": 100, "raman_active": false, "kinetic_energy": "O 70%, Te 23%", "motion": "stretches Te–O"}, {"frequency_cm-1": 199, "symmetry": "Eg", "relative_intensity": null, "raman_active": true, "kinetic_energy": "O 70%, Te 23%", "motion": "stretches Te–O"}, {"frequency_cm-1": 213, "symmetry": "A1g", "relative_intensity": null, "raman_active": true, "kinetic_energy": "Nd 93%"}, {"frequency_cm-1": 248, "symmetry": "Eu (⊥ c)", "relative_intensity": 10, "raman_active": false, "kinetic_energy": "O 96%"}, {"frequency_cm-1": 248, "symmetry": "Eg", "relative_intensity": null, "raman_active": true, "kinetic_energy": "O 96%"}, {"frequency_cm-1": 277, "symmetry": "Eu (⊥ c)", "relative_intensity": 3, "raman_active": false, "kinetic_energy": "O 85%"}, {"frequency_cm-1": 277, "symmetry": "Eg", "relative_intensity": null, "raman_active": true, "kinetic_energy": "O 86%"}, {"frequency_cm-1": 335, "symmetry": "B2u", "relative_intensity": null, "raman_active": false, "kinetic_energy": "O 100%"}, {"frequency_cm-1": 335, "symmetry": "B1g", "relative_intensity": null, "raman_active": true, "kinetic_energy": "O 100%"}, {"frequency_cm-1": 375, "symmetry": "B1g", "relative_intensity": null, "raman_active": true, "kinetic_energy": "O 100%"}, {"frequency_cm-1": 379, "symmetry": "Eu (⊥ c)", "relative_intensity": 29, "raman_active": false, "kinetic_energy": "O 91%"}, {"frequency_cm-1": 400, "symmetry": "B2u", "relative_intensity": null, "raman_active": false, "kinetic_energy": "O 100%"}, {"frequency_cm-1": 400, "symmetry": "B1g", "relative_intensity": null, "raman_active": true, "kinetic_energy": "O 100%"}, {"frequency_cm-1": 415, "symmetry": "A2u (∥ c)", "relative_intensity": 25, "raman_active": false, "kinetic_energy": "O 84%"}, {"frequency_cm-1": 418, "symmetry": "Eg", "relative_intensity": null, "raman_active": true, "kinetic_energy": "O 99%"}, {"frequency_cm-1": 418, "symmetry": "Eu (⊥ c)", "relative_intensity": 1, "raman_active": false, "kinetic_energy": "O 99%"}, {"frequency_cm-1": 455, "symmetry": "A1g", "relative_intensity": null, "raman_active": true, "kinetic_energy": "O 89%"}, {"frequency_cm-1": 483, "symmetry": "A2u (∥ c)", "relative_intensity": 4, "raman_active": false, "kinetic_energy": "O 92%"}, {"frequency_cm-1": 496, "symmetry": "A1g", "relative_intensity": null, "raman_active": true, "kinetic_energy": "O 90%"}, {"frequency_cm-1": 534, "symmetry": "Eg", "relative_intensity": null, "raman_active": true, "kinetic_energy": "O 99%"}, {"frequency_cm-1": 567, "symmetry": "A2u (∥ c)", "relative_intensity": 11, "raman_active": false, "kinetic_energy": "O 92%"}, {"frequency_cm-1": 619, "symmetry": "A2u (∥ c)", "relative_intensity": 3, "raman_active": false, "kinetic_energy": "O 94%", "motion": "stretches Te–O"}, {"frequency_cm-1": 630, "symmetry": "A1g", "relative_intensity": null, "raman_active": true, "kinetic_energy": "O 94%", "motion": "stretches Te–O"}, {"frequency_cm-1": 641, "symmetry": "Eu (⊥ c)", "relative_intensity": 43, "raman_active": false, "kinetic_energy": "O 99%", "motion": "stretches Te–O"}, {"frequency_cm-1": 641, "symmetry": "Eg", "relative_intensity": null, "raman_active": true, "kinetic_energy": "O 99%", "motion": "stretches Te–O"}]}}, "ground_state": {"method": "r²SCAN+rVV10", "program": "our DFT code", "energy_above_hull_meV_per_atom": 102, "magnetic_order_without_4f_moments": "none"}, "notes_on_the_results": {"notes": ["By symmetry, the optical modes are 9A1g + 3B1g + 12Eg, seen in Raman spectra alone; 9A2u + 11Eu, seen in infrared spectra alone; and 2B2u, seen in neither.", "The second strongest line, at 147i cm⁻¹, is 98% as strong as the strongest, so a small error could make them change places. No line or strength counts as a value, since the structure is unstable.", "The Born charges, as means over directions and each element's atoms, are 4.17 for Nd, 6.05 for Te, −1.70 for Br and −2.84 for O. A line's dipole needn't follow from the mean Born charges, since their principal values run from 2.87 to 9.00 for Te, from −2.65 to −0.74 for Br and from −5.62 to −1.52 for O.", "An imaginary frequency means that in r²SCAN+rVV10 the crystal would distort along that vibration. Moving the atoms along the vibration at 147i cm⁻¹ would lower the space group to Aem2 or Pmn2_1, or further, depending on how its components are combined.", "The remaining notes are on the crystal's structure and ground state.", "Another structure of this formula, one built by analogy with a form of HoTeClO₃, in space group Pnma, lies 85 meV per atom below the crystal.", "At its size, the gap in r²SCAN+rVV10 is typically 20 to 40% too narrow, by our tests, and can be under half the real one."]}, "run_times": {"this_property": ["Our DFT code, r²SCAN+rVV10 finite-difference Γ-point phonons with their ground state (24 atoms, 64 k-points): 6.9 min on 16 vCPUs (AMD EPYC).", "Our DFT code, r²SCAN DFPT permittivity and Born charges with their ground state (24 atoms, 64 k-points, 1,296-point k-mesh for the field's response in a reduced basis): 7.1 min on 16 vCPUs (AMD EPYC).", "Together these used 3.7 vCPU-hours."]}}